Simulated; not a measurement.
{"formula": "SrAuSn3", "space_group": "I4mm", "property": "relaxed structure and formation energy", "method": {"name": "r²SCAN", "program": "dft", "known_error": "On alloys and other crystals with few anions or none in our tests, it missed measured formation enthalpies by 0.05 eV per atom and volumes by 1.5% on average. Its competing phases and elements may have used any of our builds. Put on one zero, their energies agreed within 0.13 meV per atom in nine of ten, but about one magnetic run in fifty ended in another state."}, "notes": ["A learned potential took the relaxation's first steps, and DFT finished it. No distortion of lower symmetry was looked for, except any that an order of spins or orbitals brings, so the crystal may be unstable against one.", "The values with spin–orbit coupling rest on a further run, with no atom moved. All the others leave it out.", "The hull is built from a list of measured and predicted phases of these elements, in the same method. Most of those were relaxed by a learned potential and then loosely by DFT, which in a few left the potential's cell as it was.", "In our tests the cohesive energies of 22 transition metals missed by 0.4 eV per atom on average, and a compound carries its elements' errors in proportion.", "The states at the Fermi level are averaged over about 0.1 eV.", "A label such as Sn1 counts that element's sites, in the structure's order.", "The formation energy is relative to fcc Sr (ferromagnetic in r²SCAN, unlike the real metal; the moments lower that metal by about 8 meV per Sr atom), fcc Au and grey Sn.", "Our list of phases has no other structure of this formula, so none was compared.", "r²SCAN puts grey tin, the reference for Sn, about 0.1 eV per atom too far below white tin, the metal (against the real difference in Mehl et al., arXiv:2010.07168). So a metal's formation energy can be about 0.1 eV too high for each Sn atom, as our fit to measured intermetallics also finds, with a wide scatter. That changes its energy above the hull only where elemental Sn is a competing phase."], "values": {"formation_energy_eV_per_atom": -0.443, "energy_above_hull_meV_per_atom": 46, "cohesive_energy_eV_per_atom": 3.44, "band_gap_eV": 0.0, "states_at_fermi_level_per_eV_per_atom": 0.27, "unenhanced_sommerfeld_coefficient_mJ_per_K2_per_mol_of_atoms": 0.63, "density_g_per_cm3": 7.66, "volume_Å3_per_atom": 27.79, "magnetic_order": "none", "formation_energy_with_spin_orbit_eV_per_atom": -0.451, "band_gap_with_spin_orbit_eV": 0.0, "states_at_fermi_level_with_spin_orbit_per_eV_per_atom": 0.26, "dimensions_of_bonding": 3, "is_polar": true, "nearest_neighbours_Å": {"Au–Sn": 2.68, "Sr–Sn": 3.7}, "neighbours": {"Sr": "12 Sn (4 at 3.70, 4 at 3.72 and 4 at 3.76 Å) and 5 Au (4 at 3.87 and 1 at 3.98 Å) [1 more Sn at 4.48 Å]", "Au": "5 Sn (1 at 2.68 and 4 at 2.78 Å) and 5 Sr (4 at 3.87 and 1 at 3.98 Å)", "Sn1": "1 Au at 2.68 Å, 4 Sn at 3.00 Å and 4 Sr at 3.70 Å", "Sn2": "2 Au at 2.78 Å, 2 Sn at 3.00 Å and 4 Sr (2 at 3.72 and 2 at 3.76 Å) [4 more Sn at 3.53 Å]"}, "lowest_mixture_of_other_formulas": [{"formula": "SrAuSn", "space_group": "Pnma", "share_of_atoms": 0.6, "formation_energy_eV_per_atom": -0.815, "structure_is_from": "the Materials Project"}, {"formula": "Sn", "share_of_atoms": 0.4}], "energy_above_that_mixture_meV_per_atom": 46}, "structure": {"cell": {"a": 4.994, "c": 11.142}, "sites": [["Sr", "2a", 0, 0, 0], ["Au", "2a", 0, 0, 0.3575], ["Sn", "2a", 0, 0, 0.5982], ["Sn", "4b", 0, 0.5, 0.2479]], "relaxed_in": "r²SCAN", "before_relaxation": {"source": "a calculated one from the Open Quantum Materials Database", "space_group": "I4mm", "cell": {"a": 5.034, "c": 11.217}, "sites": [["Sr", "2a", 0, 0, 0], ["Au", "2a", 0, 0, 0.361], ["Sn", "2a", 0, 0, 0.601], ["Sn", "4b", 0, 0.5, 0.2494]]}}, "notes_on_the_results": {"notes": ["The relaxed crystal is itself among the listed phases, one built by analogy with a form of BaAuSn₃.", "No moments survive from a start with parallel spins."]}, "run_times": {"relaxation_and_ground_state": ["The learned potential PET-MAD, first guess at the structure, which DFT may not use (5 atoms): 12 s on 4 vCPUs (AMD EPYC).", "r²SCAN single point, 4 runs (5 atoms): from 8 s (75 k-points, spin-polarised) to 18 s (245 k-points, spin-polarised, light settings) on 4 vCPUs (Intel Xeon), summing to 49 s.", "r²SCAN relaxation (5 atoms, 256 k-points, 5 steps): 14 s on 4 vCPUs (Intel Xeon).", "r²SCAN single point with band energies (5 atoms, 400 k-points, bands at 153 k-points): 24 s on 4 vCPUs (Intel Xeon).", "r²SCAN single point with density of states (5 atoms, 147 k-points, 1,176-point k-mesh for the density of states): 17 s on 4 vCPUs (Intel Xeon).", "r²SCAN+SOC single point with density of states (5 atoms, 147 k-points, 1,176-point k-mesh for the density of states): 18 s on 16 vCPUs (Intel Xeon).", "Together these used 13 vCPU-minutes."]}}